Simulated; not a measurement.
{"formula": "RbSbBr6", "space_group": "C2/c", "property": "Mössbauer parameters", "of": {"nucleus": "121Sb"}, "method": {"name": "r²SCAN+rVV10", "program": "dft", "known_error": "In our tests its isomer shifts missed 16 measured ones by 0.5 mm/s on average, and its quadrupole couplings missed 83 measured ones of various elements, three of them Sb's, by 10% in the median."}, "notes": ["The parameters are for atoms at rest. Velocities are for the γ ray of 37.13 keV. The coupling is eQVzz, for the ground level's tabulated quadrupole moment Q of −543 mb (Stone, IAEA, INDC(NDS)-0833, 2021).", "The isomer shift is against InSb, from the density at the nucleus by a straight line that is fitted to the measured shifts of 16 sites. In our tests that line put InSb itself at +0.47 mm/s, and not at zero. How well it ranks similar crystals hasn't been tested.", "Spin–orbit coupling is left out, which can move the gradients at and beside Sb. In our tests it moved some heavy elements' by next to nothing, and Bi's in Bi₂Se₃ by over half.", "The remaining notes are on the crystal's structure and ground state.", "The gap of a halide in r²SCAN+rVV10 is typically 25 to 35% too narrow, by our tests."], "caution": "The crystal's structure or ground state is in some doubt; see the notes after the results.", "structure": {"cell": {"a": 12.614, "b": 6.615, "c": 12.56, "beta": 100.02}, "sites": [["Rb", "4e", 0, 0.0859, 0.25], ["Sb", "4c", 0.25, 0.25, 0], ["Br", "8f", 0.074, 0.3939, 0.8881], ["Br", "8f", 0.1457, 0.0702, 0.5353], ["Br", "8f", 0.2043, 0.4147, 0.1725]], "relaxed_in": "r²SCAN+rVV10", "starting_structure": "a calculated one from the Alexandria database"}, "values": {"sites": {"Sb": {"isomer_shift_mm_per_s": 2.57, "quadrupole_coupling_mm_per_s": -0.83, "Vzz_1e21_V_per_m2": 1.89, "asymmetry": 0.36, "Vzz_axis": "towards a neighbouring Br"}}}, "ground_state": {"method": "r²SCAN+rVV10", "program": "dft", "energy_above_hull_meV_per_atom": 0, "magnetic_order": "none"}, "notes_on_the_results": {"notes": ["By Löwdin's projections, Sb's valence shell holds 1.41 s and 2.36 p electrons, of which the p orbital along the axis of Vzz holds 0.78 electrons, and the two across it 0.79 each on average. These counts move charge from anions to cations, so they compare only between sites with like neighbours, and to about 0.03 electron. In our tests an imbalance of under 0.2 electron followed the gradient poorly. In a few test crystals an s electron was worth about −19 mm/s of shift, and a p electron +1.", "The remaining notes are on the crystal's structure and ground state.", "The crystal's relaxation moved far from the starting structure."]}, "run_times": {"this_property": ["r²SCAN+rVV10 single point with electric field gradients (16 atoms, 72 k-points): 10 s on 16 vCPUs (Intel Xeon).", "r²SCAN+rVV10 single point (16 atoms, 72 k-points): 17 s on 16 vCPUs (Intel Xeon).", "Together these used 7.2 vCPU-minutes."]}}